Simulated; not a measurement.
{"material": "amorphous Si₆₁Zr₂₁Ge₁₈ oxide", "nominal_atomic_percent": {"Ge": 6.0, "O": 66.67, "Si": 20.33, "Zr": 7.0}, "how_its_cells_were_made": "The learned potential PET-MAD-S 1.6 cooled 6 melts of about 100 atoms (starting temperature 3800 to 4200 K) at 84 to 93 K/ps, with its pressure corrected to DFT's, to 45% of their starting temperature, and then to 300 K in a few ps. VASP, in r²SCAN+rVV10 without spin, then relaxed each glass's atoms and volume at 0 K. Springs kept the hot anions from pairing. So fast a quench leaves more disorder than a real glass has, and the composition may really crystallise or unmix.", "cell": "Number 5 of 6. One cell's values scatter about the glass's.", "atoms_in_the_cell": {"Ge": 6, "O": 66, "Si": 20, "Zr": 7}, "structure": {"method": "A learned potential's quench, last relaxed in r²SCAN+rVV10 by our DFT code.", "cubic_cell_side_angstrom": 11.644, "positions_angstrom": {"Ge": [[3.73, 11.16, 0.45], [5.52, 10.61, 7.86], [4.71, 4.39, 2.32], [6.11, 8.76, 5.41], [9.85, 9.76, 1.8], [3.64, 1.05, 6.13]], "O": [[3.69, 0.39, 4.54], [1.95, 1.57, 6.24], [2.88, 2.67, 0.03], [3.0, 4.32, 2.04], [6.91, 3.33, 10.55], [3.67, 9.63, 11.22], [3.34, 6.97, 3.97], [6.41, 0.25, 8.58], [11.35, 11.41, 8.49], [0.67, 3.67, 1.06], [10.95, 5.58, 2.25], [2.34, 6.78, 6.37], [10.12, 1.88, 9.48], [9.28, 4.46, 5.17], [5.78, 3.53, 1.25], [6.88, 10.82, 1.86], [4.32, 11.0, 2.11], [5.13, 3.79, 3.88], [10.33, 7.17, 4.28], [5.78, 9.96, 4.17], [8.86, 10.02, 0.4], [5.5, 8.61, 1.99], [7.46, 0.54, 11.28], [5.19, 6.05, 1.98], [9.63, 1.79, 4.63], [11.42, 6.93, 8.47], [5.02, 9.29, 8.97], [2.12, 1.81, 2.42], [1.08, 1.95, 9.07], [8.73, 4.12, 8.8], [4.69, 0.55, 11.2], [6.39, 9.75, 11.15], [7.0, 5.62, 11.57], [9.2, 6.97, 7.11], [2.5, 9.51, 3.34], [9.07, 6.96, 9.75], [4.53, 4.68, 10.95], [4.48, 5.33, 5.83], [6.58, 9.8, 6.73], [9.98, 9.13, 8.45], [4.6, 2.56, 6.19], [0.94, 7.49, 2.89], [4.42, 2.52, 9.5], [0.7, 9.37, 7.27], [0.54, 11.6, 4.2], [0.76, 6.2, 0.12], [3.12, 7.63, 1.5], [2.05, 11.28, 0.93], [10.15, 4.71, 11.59], [0.12, 0.38, 10.96], [4.65, 7.99, 5.99], [0.76, 9.37, 11.24], [1.56, 3.92, 7.23], [7.24, 7.53, 4.93], [2.65, 3.73, 4.87], [0.09, 3.27, 5.1], [2.48, 7.61, 9.55], [11.32, 4.13, 8.95], [2.29, 4.24, 9.68], [9.32, 10.34, 3.33], [4.94, 7.54, 11.26], [10.09, 2.72, 7.01], [10.26, 8.07, 1.79], [10.19, 10.64, 6.28], [4.05, 11.39, 7.23], [11.31, 10.73, 1.57]], "Si": [[1.51, 3.1, 5.83], [9.9, 7.51, 8.49], [3.53, 3.48, 10.41], [0.6, 10.84, 0.26], [5.64, 10.11, 2.58], [2.14, 3.06, 1.42], [1.17, 3.55, 8.75], [10.01, 3.22, 8.54], [10.13, 3.1, 5.43], [11.02, 7.08, 2.83], [4.23, 3.83, 5.23], [5.08, 9.04, 10.56], [4.78, 7.39, 1.25], [11.47, 5.03, 0.81], [11.48, 0.99, 9.49], [7.41, 10.75, 0.32], [2.45, 7.96, 3.05], [6.04, 4.33, 11.49], [3.72, 6.74, 5.55], [10.95, 10.14, 7.61]], "Zr": [[1.46, 7.67, 7.86], [8.62, 5.19, 10.48], [8.87, 6.41, 5.32], [1.87, 7.75, 11.35], [10.29, 11.56, 4.57], [6.09, 1.47, 10.1], [2.26, 11.59, 3.27]]}}, "density": {"method": "The volume that VASP's r²SCAN+rVV10 gave after the learned potential's quench.", "known_error": "It was 4% from the measured density (root mean square) in 45 oxide glasses and dense films.", "g_per_cm3": 2.83}, "thermal_conductivity": {"method": "Calculated by the harmonic theory of Allen and Feldman, in r²SCAN+rVV10 without spin, by our plane-wave PAW DFT code. That relaxed the cell's atoms again at its volume, to 0.003 eV/Å, and found its force constants by perturbation theory, at 500 eV and Γ. They were interpolated to 4×4×4 wavevectors, with the long-ranged forces of the Born charges. A mode's diffusivity sums its couplings to the others by the heat flux, and we gave that sum's delta function a Gaussian's standard deviation of 1.3 meV, which is four spacings of the lower half of the modes. The modes have Bose–Einstein statistics, and the structure is frozen at every temperature. Anharmonicity, the long free paths of sound waves, any electrons' heat and a film's interfaces are left out.", "known_error": "It usually reads low, and it failed its check on films. For about 55 bulk oxide glasses at room temperature, it gave a median 0.8 of the measured value, and 0.65 to 1.1 for eight in ten. About a quarter of those were measured as diffusivities, which we multiplied by our own heat capacities. For 19 oxide and nitride films the median was 0.8 too, but that range was 0.5 to 1.6, and it predicted the changes between one laboratory's films no better than assuming none. In–Zn and In–Ga–Zn oxides read 0.45 to 0.75, and no oxide of Hf or Zr could be checked. Other temperatures are nearly unchecked, and the cold values can be much lower still, as Si₃N₄'s was at 100 K.", "at_300_k_w_per_m_k": 0.588, "along_x_y_and_z_at_300_k_w_per_m_k": [0.498, 0.638, 0.627], "by_temperature_w_per_m_k": {"100 K": 0.359, "150 K": 0.454, "200 K": 0.513, "250 K": 0.555, "300 K": 0.588, "400 K": 0.635, "500 K": 0.665, "600 K": 0.686}}, "dielectric_response": {"method": "Perturbation theory in r²SCAN+rVV10 by our DFT code, on a shifted 2×2×2 mesh, with the ions' part from the harmonic modes at Γ. One soft mode can dominate that part in a cell.", "known_error": "These weren't themselves checked against measurements. In 356 oxide cells both constants were a median 2% above those of a method in VASP, whose static constant erred by about 25% against measured oxides. That one was 1.6 to 1.8 times too high for five of nine films with much La or Zr, and only 0.4 to 0.6 of the four highest measured constants, those of Nb₂O₅, SrTa₂O₆, LaLuO₃ and a bismuth borate.", "electronic_dielectric_constant": 2.46, "static_dielectric_constant": 5.24, "mean_born_charges_e": {"Ge": 3.29, "O": -1.75, "Si": 3.3, "Zr": 4.26}}, "run_times": ["r²SCAN+rVV10 relaxation, perturbation theory with a field and Allen–Feldman sums in our DFT code (99 atoms): 538 s on 16 vCPUs (AMD EPYC)."]}